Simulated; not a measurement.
{"material": "amorphous SnO₂ on monolayer WS₂", "family": "amorphous insulators on monolayer channels", "design": {"channel": "WS2", "host": "Sn", "guest": null, "share": 0.3, "nitrogen": 0}, "what": "one periodic stack of amorphous SnO₂ and monolayer WS₂, with two interfaces", "formula": "Sn40W12H8O84S24", "method": "A stack is periodic, with one perfect trigonal prismatic sheet of 12 formula units between the two faces of a film of the insulator. The film was melted and quenched alone by the learned potential PET-MAD, with every mass set to 25 u, and four hydrogens on each face, which extra anions balance (two H₂O in an oxide). Restraints kept it within 21 Å, the anions apart, and each hydrogen on an anion near its face. That potential, with D3's dispersion, laid the sheet on the film and set the stack's height. Then r²SCAN+rVV10 relaxed its atoms for up to about eight steps at Γ, and r²SCAN at one other k-point lined up the sheet and the film's middle by the potentials at their atoms. The insulator's edges are medians over 6 cells of the glass alone, which PET-MAD quenched and r²SCAN relaxed. They are from PBE0 with 1/ε∞ of exact exchange, in one snapshot of PET-MAD's zero-point and 300 K vibrations. The sheet is cut from the 2H crystal, as r²SCAN+rVV10 relaxes that. Its edges are the free sheet's in HSE06, each moved as spin–orbit coupling moves r²SCAN's. The code is our DFT code, but for the crystal, the spin–orbit shifts and the glass's ε∞, which are VASP's.", "check_against_measurements": {"summary": "This method failed its check, against 20 barriers for holes by photoemission on MoS₂ and WS₂ of one or more layers. A change of insulator was 1.31 eV off (root mean square), where 0.5 was allowed and predicting no change gives 1.28. The values were 1.0 eV off, and the worst, one each of TiO₂ and ZnO, 2.5 eV. Three changes of channel on silica were 0.95 eV off, against 0.57. Six conduction edges by internal photoemission were from 0.4 eV too low to 1.4 eV too high. These figures are from before hydrogen was tethered to the anions in the melt. The channel's gap, which the barrier for electrons subtracts, is unchecked, as are the density, the permittivity and the bonds.", "properties": {}}, "caveats": ["The barriers rest on the dipoles of the film's faces, which the potential and the assumed amount of hydrogen set, and the standard errors leave that out. The potential feels no long-range field, and nothing keeps a film unpolarised. So a stack's barriers are for the film's middle, between faces whose own can differ by 2 eV. An insulator that is grown on a sheet may meet it quite differently, and its screening of the sheet's gap isn't included.", "A stack has a gap if r²SCAN gives it over 0.3 eV at its one k-point. The others are averaged in, and the mean is unsound if they are the majority.", "By our own rule, a cell is partly crystallised if its cations' strongest Bragg peak is over half a perfect crystal's. Glassy ones have 0.15 to 0.4 of it, and some lie between.", "The hybrid's gaps of these glasses can miss those of real films by about 2 eV either way. Silica's is 9.9 eV against a measured 8.9 (Afanas'ev and Stesmans, 2000).", "The quick quench leaves defects in some films, such as molecules of water, or silicon with under four anions."], "this_stack": {"electron_barrier_ev": -2.186, "hole_barrier_ev": 2.984, "r2scan_gap_at_one_k_point_ev": 0.541}, "mean_of_all_stacks": {"electron_barrier_ev": -2.174, "hole_barrier_ev": 2.972, "percent_with_a_gap": 56.25}, "partly_crystallised": false, "strongest_bragg_peak_of_the_cations": 0.308, "closest_pair_across_without_hydrogen": {"atoms": "S–O", "angstrom": 2.93}, "hydrogens_on_no_anion": 0, "oxygens_with_two_or_more_hydrogens": 0, "quench_ps": 14.4, "structure_from_learned_potential": {"lattice_angstrom": [[10.97, 0.0, 0.0], [-5.485, 9.5, 0.0], [0.0, 0.0, 25.626]], "sites_fractional": [["W", 0.1418, 0.6217, 0.0519], ["S", 0.8093, 0.2877, 0.9913], ["S", 0.8082, 0.2889, 0.1134], ["W", 0.3083, 0.9543, 0.0509], ["S", 0.9755, 0.6204, 0.9907], ["S", 0.9744, 0.6217, 0.1125], ["W", 0.1418, 0.121, 0.0509], ["S", 0.8076, 0.788, 0.9904], ["S", 0.8095, 0.7885, 0.1124], ["W", 0.3083, 0.455, 0.0519], ["S", 0.9745, 0.1221, 0.9907], ["S", 0.9767, 0.1207, 0.1127], ["W", 0.4754, 0.7887, 0.0519], ["S", 0.1395, 0.4531, 0.9921], ["S", 0.142, 0.4554, 0.1132], ["W", 0.4746, 0.2888, 0.0508], ["S", 0.1421, 0.9547, 0.9895], ["S", 0.1406, 0.9528, 0.1107], ["W", 0.6417, 0.6215, 0.0518], ["S", 0.3081, 0.2894, 0.99], ["S", 0.3081, 0.2876, 0.1118], ["W", 0.8086, 0.9548, 0.0517], ["S", 0.4755, 0.622, 0.9913], ["S", 0.4746, 0.6215, 0.1129], ["W", 0.6426, 0.1216, 0.0519], ["S", 0.3087, 0.7877, 0.9908], ["S", 0.3084, 0.7891, 0.1126], ["W", 0.8078, 0.4543, 0.0518], ["S", 0.4764, 0.1218, 0.9903], ["S", 0.4744, 0.1227, 0.1117], ["W", 0.9744, 0.7871, 0.0506], ["S", 0.6422, 0.4556, 0.9905], ["S", 0.6397, 0.4536, 0.1119], ["W", 0.9742, 0.2872, 0.0527], ["S", 0.6418, 0.9547, 0.9909], ["S", 0.6424, 0.9551, 0.113], ["O", 0.939, 0.8248, 0.4033], ["O", 0.5235, 0.4382, 0.6104], ["O", 0.9263, 0.3874, 0.5355], ["Sn", 0.8774, 0.1871, 0.5033], ["O", 0.8681, 0.2646, 0.6413], ["Sn", 0.59, 0.9979, 0.7891], ["O", 0.2247, 0.3581, 0.7347], ["O", 0.8204, 0.7312, 0.5115], ["O", 0.7127, 0.2471, 0.2477], ["Sn", 0.0129, 0.7499, 0.8109], ["O", 0.9135, 0.1777, 0.3573], ["O", 0.6588, 0.1805, 0.826], ["O", 0.8253, 0.6203, 0.3138], ["O", 0.2392, 0.0354, 0.7578], ["O", 0.9886, 0.0537, 0.693], ["O", 0.2999, 0.2181, 0.6585], ["Sn", 0.476, 0.4923, 0.4167], ["O", 0.946, 0.1458, 0.2366], ["Sn", 0.1128, 0.2677, 0.3944], ["Sn", 0.1835, 0.7614, 0.616], ["Sn", 0.2151, 0.9464, 0.2512], ["Sn", 0.3041, 0.1351, 0.4751], ["Sn", 0.1771, 0.8026, 0.4924], ["O", 0.5023, 0.2879, 0.2935], ["Sn", 0.5133, 0.9925, 0.5491], ["O", 0.8647, 0.5417, 0.7923], ["O", 0.3155, 0.9807, 0.3205], ["Sn", 0.2909, 0.9076, 0.7226], ["O", 0.3615, 0.2459, 0.5431], ["O", 0.5238, 0.8569, 0.8521], ["Sn", 0.8675, 0.2278, 0.2835], ["Sn", 0.6394, 0.4914, 0.2871], ["O", 0.3406, 0.7696, 0.4798], ["O", 0.9767, 0.8702, 0.8572], ["O", 0.0732, 0.1543, 0.795], ["Sn", 0.1341, 0.1796, 0.254], ["O", 0.7859, 0.4076, 0.3877], ["O", 0.4986, 0.134, 0.497], ["O", 0.9854, 0.1354, 0.5566], ["O", 0.088, 0.7224, 0.3576], ["O", 0.2733, 0.5573, 0.7923], ["Sn", 0.8954, 0.9656, 0.8128], ["O", 0.4576, 0.2995, 0.4303], ["O", 0.129, 0.7112, 0.8608], ["Sn", 0.097, 0.3516, 0.7931], ["O", 0.9173, 0.8341, 0.7593], ["O", 0.9978, 0.4315, 0.2896], ["O", 0.7576, 0.4693, 0.5918], ["O", 0.6904, 0.5938, 0.4152], ["O", 0.8635, 0.6368, 0.6811], ["O", 0.2046, 0.0853, 0.2064], ["Sn", 0.044, 0.4304, 0.599], ["O", 0.0036, 0.3587, 0.8575], ["Sn", 0.5287, 0.1231, 0.2992], ["O", 0.5283, 0.6446, 0.4735], ["O", 0.9921, 0.6357, 0.4614], ["O", 0.6846, 0.4064, 0.4951], ["O", 0.3009, 0.4481, 0.5426], ["Sn", 0.6333, 0.2711, 0.4335], ["O", 0.7711, 0.0126, 0.772], ["O", 0.5324, 0.4784, 0.734], ["O", 0.3073, 0.6455, 0.2987], ["O", 0.3078, 0.6058, 0.9011], ["O", 0.4989, 0.5154, 0.3376], ["O", 0.5287, 0.0626, 0.7225], ["O", 0.1187, 0.744, 0.2373], ["Sn", 0.314, 0.3658, 0.6095], ["O", 0.7345, 0.4791, 0.2199], ["Sn", 0.1392, 0.9421, 0.3716], ["O", 0.738, 0.1609, 0.4477], ["O", 0.1878, 0.2994, 0.3208], ["O", 0.507, 0.8035, 0.575], ["Sn", 0.7072, 0.0454, 0.3824], ["O", 0.0909, 0.9963, 0.3007], ["Sn", 0.6679, 0.1776, 0.6679], ["Sn", 0.9076, 0.104, 0.6306], ["O", 0.7211, 0.3724, 0.6955], ["Sn", 0.3769, 0.6432, 0.5236], ["O", 0.3713, 0.8847, 0.791], ["Sn", 0.8655, 0.5624, 0.5266], ["Sn", 0.882, 0.6171, 0.388], ["O", 0.1099, 0.7174, 0.7484], ["O", 0.1299, 0.8771, 0.6635], ["Sn", 0.5417, 0.7877, 0.6547], ["Sn", 0.1222, 0.6308, 0.2965], ["O", 0.0387, 0.7249, 0.559], ["Sn", 0.1874, 0.1607, 0.7227], ["O", 0.3542, 0.8301, 0.6629], ["Sn", 0.5661, 0.3169, 0.5611], ["O", 0.1142, 0.3124, 0.6302], ["O", 0.8459, 0.976, 0.4781], ["O", 0.7887, 0.435, 0.8956], ["O", 0.1325, 0.9727, 0.5105], ["O", 0.1728, 0.1239, 0.4118], ["O", 0.262, 0.9501, 0.4336], ["Sn", 0.9357, 0.5239, 0.7188], ["Sn", 0.3439, 0.4904, 0.2883], ["O", 0.5078, 0.7653, 0.733], ["O", 0.3888, 0.5674, 0.6542], ["Sn", 0.83, 0.3609, 0.8318], ["O", 0.6739, 0.0517, 0.3046], ["Sn", 0.9481, 0.9344, 0.5348], ["Sn", 0.6542, 0.5176, 0.6713], ["O", 0.901, 0.9131, 0.6097], ["O", 0.5619, 0.1178, 0.3779], ["O", 0.0595, 0.5644, 0.6554], ["O", 0.6948, 0.9996, 0.6553], ["O", 0.2635, 0.3726, 0.2254], ["O", 0.2059, 0.6158, 0.5721], ["O", 0.5377, 0.5767, 0.244], ["Sn", 0.9198, 0.8396, 0.6803], ["Sn", 0.4031, 0.5543, 0.7334], ["O", 0.6929, 0.7262, 0.6649], ["Sn", 0.307, 0.72, 0.8411], ["O", 0.2834, 0.4536, 0.4102], ["O", 0.4264, 0.0121, 0.2308], ["O", 0.7171, 0.0778, 0.5516], ["O", 0.0455, 0.2842, 0.4616], ["O", 0.5466, 0.1517, 0.605], ["O", 0.9399, 0.3623, 0.7557], ["O", 0.3063, 0.9068, 0.5591], ["O", 0.7796, 0.939, 0.8784], ["Sn", 0.7434, 0.7841, 0.4446], ["O", 0.6586, 0.8523, 0.3918], ["H", 0.4638, 0.0658, 0.1988], ["H", 0.7329, 0.3422, 0.234], ["H", 0.5183, 0.5443, 0.2083], ["H", 0.8306, 0.5568, 0.2219], ["H", 0.2114, 0.5297, 0.9038], ["H", 0.8733, 0.5183, 0.9062], ["H", 0.8148, 0.8954, 0.9023], ["H", 0.6045, 0.8607, 0.8712]]}, "structure_after_r2scan": {"lattice_angstrom": [[10.97, 0.0, 0.0], [-5.485, 9.5, 0.0], [0.0, 0.0, 25.626]], "sites_fractional": [["W", 0.1416, 0.589, 0.0526], ["S", 0.8083, 0.255, 0.9909], ["S", 0.8078, 0.2555, 0.1137], ["W", 0.3072, 0.9215, 0.0522], ["S", 0.9751, 0.5889, 0.9915], ["S", 0.9735, 0.5881, 0.1135], ["W", 0.1417, 0.0887, 0.052], ["S", 0.8079, 0.7555, 0.991], ["S", 0.8081, 0.7552, 0.1136], ["W", 0.3076, 0.4221, 0.052], ["S", 0.9747, 0.089, 0.9912], ["S", 0.9757, 0.0887, 0.1135], ["W", 0.4745, 0.7557, 0.0526], ["S", 0.1398, 0.4214, 0.9916], ["S", 0.1413, 0.422, 0.1136], ["W", 0.4739, 0.2562, 0.0511], ["S", 0.1412, 0.9217, 0.9906], ["S", 0.1409, 0.9213, 0.113], ["W", 0.6413, 0.5885, 0.0523], ["S", 0.3068, 0.2557, 0.9901], ["S", 0.3083, 0.2562, 0.1125], ["W", 0.8081, 0.9223, 0.0525], ["S", 0.4752, 0.5895, 0.9913], ["S", 0.4741, 0.5879, 0.1135], ["W", 0.6423, 0.089, 0.0521], ["S", 0.3082, 0.7562, 0.9915], ["S", 0.3078, 0.7556, 0.114], ["W", 0.807, 0.4213, 0.052], ["S", 0.4747, 0.088, 0.9907], ["S", 0.475, 0.0904, 0.1122], ["W", 0.9746, 0.7554, 0.0521], ["S", 0.6413, 0.4229, 0.9905], ["S", 0.6391, 0.4202, 0.1125], ["W", 0.974, 0.2549, 0.0526], ["S", 0.641, 0.9216, 0.9912], ["S", 0.6417, 0.9227, 0.1137], ["O", 0.9333, 0.8375, 0.4055], ["O", 0.5217, 0.4498, 0.6084], ["O", 0.9248, 0.3991, 0.5355], ["Sn", 0.8664, 0.1946, 0.5049], ["O", 0.8698, 0.2737, 0.6373], ["Sn", 0.6006, 0.9876, 0.7831], ["O", 0.2473, 0.3617, 0.7354], ["O", 0.8124, 0.7417, 0.5128], ["O", 0.7027, 0.2589, 0.2495], ["Sn", 0.0179, 0.743, 0.8092], ["O", 0.9036, 0.1869, 0.3582], ["O", 0.6706, 0.1748, 0.8176], ["O", 0.8167, 0.6344, 0.3164], ["O", 0.258, 0.043, 0.7583], ["O", 0.9995, 0.063, 0.6952], ["O", 0.3021, 0.2179, 0.6562], ["Sn", 0.4687, 0.5041, 0.4165], ["O", 0.9369, 0.1571, 0.2378], ["Sn", 0.1036, 0.2791, 0.3955], ["Sn", 0.1779, 0.7742, 0.6165], ["Sn", 0.2037, 0.9555, 0.2523], ["Sn", 0.2981, 0.1505, 0.4742], ["Sn", 0.1752, 0.8194, 0.4972], ["O", 0.4976, 0.3041, 0.2973], ["Sn", 0.4984, 0.993, 0.5434], ["O", 0.8737, 0.5376, 0.7881], ["O", 0.307, 0.9942, 0.322], ["Sn", 0.3012, 0.9098, 0.7229], ["O", 0.3587, 0.2769, 0.539], ["O", 0.5376, 0.8471, 0.8468], ["Sn", 0.8562, 0.2371, 0.2842], ["Sn", 0.6325, 0.5074, 0.2878], ["O", 0.3746, 0.8242, 0.4865], ["O", 0.986, 0.8657, 0.8558], ["O", 0.0876, 0.1582, 0.7951], ["Sn", 0.1238, 0.1883, 0.2553], ["O", 0.7873, 0.4239, 0.3905], ["O", 0.4896, 0.1504, 0.4971], ["O", 0.9769, 0.1476, 0.5583], ["O", 0.0811, 0.7331, 0.3591], ["O", 0.2858, 0.5636, 0.7898], ["Sn", 0.9112, 0.9697, 0.813], ["O", 0.454, 0.3137, 0.4291], ["O", 0.1363, 0.7051, 0.8579], ["Sn", 0.1115, 0.3558, 0.7903], ["O", 0.927, 0.8362, 0.7587], ["O", 0.9844, 0.4407, 0.2929], ["O", 0.752, 0.4777, 0.5932], ["O", 0.6829, 0.6067, 0.4165], ["O", 0.8767, 0.6449, 0.6788], ["O", 0.1877, 0.0895, 0.2075], ["Sn", 0.0696, 0.444, 0.5903], ["O", 0.0131, 0.3588, 0.8531], ["Sn", 0.5192, 0.136, 0.3], ["O", 0.5168, 0.6485, 0.4764], ["O", 0.9949, 0.6528, 0.4647], ["O", 0.6843, 0.42, 0.4964], ["O", 0.2624, 0.4647, 0.5538], ["Sn", 0.6296, 0.2868, 0.434], ["O", 0.7854, 0.0077, 0.7687], ["O", 0.5504, 0.4922, 0.7302], ["O", 0.2965, 0.6529, 0.3001], ["O", 0.3162, 0.6, 0.8988], ["O", 0.4898, 0.5303, 0.3383], ["O", 0.5347, 0.0601, 0.7186], ["O", 0.1099, 0.7535, 0.239], ["Sn", 0.3146, 0.373, 0.6127], ["O", 0.7279, 0.4935, 0.2217], ["Sn", 0.1336, 0.9536, 0.3728], ["O", 0.7315, 0.1743, 0.4479], ["O", 0.1791, 0.3132, 0.322], ["O", 0.5018, 0.8078, 0.5763], ["Sn", 0.6976, 0.0567, 0.3832], ["O", 0.0809, 0.0064, 0.3028], ["Sn", 0.6707, 0.1833, 0.6637], ["Sn", 0.9193, 0.1203, 0.635], ["O", 0.7276, 0.3774, 0.6933], ["Sn", 0.374, 0.6596, 0.5237], ["O", 0.3822, 0.8851, 0.7903], ["Sn", 0.8655, 0.5753, 0.5294], ["Sn", 0.8771, 0.6314, 0.3899], ["O", 0.1187, 0.7181, 0.7454], ["O", 0.1349, 0.8907, 0.6659], ["Sn", 0.55, 0.7963, 0.6531], ["Sn", 0.1124, 0.6395, 0.2977], ["O", 0.0254, 0.7486, 0.5634], ["Sn", 0.1998, 0.1617, 0.7231], ["O", 0.3518, 0.8299, 0.6607], ["Sn", 0.5587, 0.3228, 0.56], ["O", 0.1169, 0.321, 0.6344], ["O", 0.8429, 0.9875, 0.4795], ["O", 0.7962, 0.4272, 0.8916], ["O", 0.1287, 0.9913, 0.5108], ["O", 0.168, 0.1375, 0.4117], ["O", 0.2551, 0.9602, 0.4353], ["Sn", 0.9464, 0.5246, 0.7139], ["Sn", 0.3362, 0.5013, 0.2873], ["O", 0.521, 0.7776, 0.7314], ["O", 0.3915, 0.5762, 0.6552], ["Sn", 0.8378, 0.3558, 0.8275], ["O", 0.6623, 0.0607, 0.3058], ["Sn", 0.9434, 0.9449, 0.5366], ["Sn", 0.6682, 0.5257, 0.6664], ["O", 0.9122, 0.9308, 0.6117], ["O", 0.5553, 0.1337, 0.3786], ["O", 0.0693, 0.5703, 0.648], ["O", 0.7031, 0.007, 0.6537], ["O", 0.2568, 0.3791, 0.2261], ["O", 0.1906, 0.6481, 0.5557], ["O", 0.53, 0.5904, 0.2447], ["Sn", 0.9257, 0.8469, 0.6806], ["Sn", 0.4185, 0.5636, 0.7332], ["O", 0.701, 0.7328, 0.6616], ["Sn", 0.3186, 0.7211, 0.8412], ["O", 0.2747, 0.4627, 0.4153], ["O", 0.4156, 0.0245, 0.233], ["O", 0.6999, 0.078, 0.5485], ["O", 0.0367, 0.29, 0.4634], ["O", 0.543, 0.1604, 0.6031], ["O", 0.9589, 0.3661, 0.7495], ["O", 0.2985, 0.9299, 0.5625], ["O", 0.7997, 0.9566, 0.8773], ["Sn", 0.7395, 0.7969, 0.4463], ["O", 0.6481, 0.8643, 0.3961], ["H", 0.4551, 0.0669, 0.1992], ["H", 0.7234, 0.354, 0.2353], ["H", 0.5168, 0.5662, 0.2078], ["H", 0.8242, 0.5706, 0.2228], ["H", 0.2181, 0.5287, 0.9034], ["H", 0.8854, 0.4976, 0.9061], ["H", 0.8331, 0.9168, 0.9036], ["H", 0.6162, 0.8611, 0.8696]]}, "definitions": "The barrier for holes is the channel's valence edge less the insulator's, and that for electrons is the insulator's conduction edge less the channel's. By our own rule, the glass's valence edge passes over one filled level for every 20 anions, which in oxides usually puts it 0.2 to 0.7 eV under the highest, and with nitrogen can put it further. Its conduction edge passes over up to as many empty levels that are spread over fewer than ten atoms.", "run_times": ["r²SCAN and HSE06 on the channel in our DFT code, 2 runs (3 to 12 atoms): 22 to 28 s each on 16 vCPUs (AMD EPYC, Intel Xeon).", "melt, quench and vibrations of the glass with PET-MAD, 6 runs (111 atoms): 838 to 2,584 s each on 4 vCPUs (AMD EPYC, Intel Xeon).", "r²SCAN relaxation of the glass in our DFT code, 6 runs (111 atoms): 96 to 337 s each on 16 vCPUs (AMD EPYC).", "levels of the glass in our DFT code, once with HSE06 and twice with dielectric-dependent PBE0, 6 runs (111 atoms): 281 to 1,157 s each on 16 vCPUs (AMD EPYC, Intel Xeon).", "melt and quench of the film with PET-MAD, 16 runs (132 atoms): 1,699 to 2,839 s each on 4 vCPUs (AMD EPYC).", "relaxation of the sheet on the film with PET-MAD and D3, 16 runs (168 atoms): 513 to 795 s each on 4 vCPUs (AMD EPYC).", "r²SCAN+rVV10 relaxation of the stack in our DFT code, 16 runs (168 atoms): 69 to 155 s each on 16 vCPUs (AMD EPYC, Intel Xeon)."]}